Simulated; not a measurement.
{"formula": "Ti8MnSn2", "space_group": "Immm", "property": "Mössbauer parameters", "of": {"nucleus": "119Sn"}, "method": {"name": "r²SCAN", "program": "dft", "known_error": "In our tests its isomer shifts missed 27 measured ones by 0.12 mm/s on average, and its splittings were typically a quarter off, and too large for tin(II)."}, "notes": ["The parameters are for atoms at rest. Velocities are for the γ ray of 23.87 keV. The splitting has the sign of eQVzz, for the excited level's tabulated quadrupole moment Q of −132 mb (Stone, IAEA, INDC(NDS)-0833, 2021).", "The hyperfine field rests on the calculated magnetic order, leaves out its orbital and dipolar parts, and isn't given as a value. At Sb in Pd₂MnSb it was 15% too large (Phys. Rev. C 13, OSTI 7362589).", "The isomer shift is against CaSnO₃ or SnO₂, from the density at the nucleus by a straight line that is fitted to the measured shifts of 27 sites. How well it ranks similar crystals hasn't been tested.", "Spin–orbit coupling is left out, which can move the gradients at and beside Sn. In our tests it moved some heavy elements' by next to nothing, and Bi's in Bi₂Se₃ by over half.", "The gradients are those of the magnetic state, whose order, uneven filling of the orbitals or slight distortion can give a site a gradient or an asymmetry that the structure's symmetry forbids.", "Where the asymmetry is near 1, the signs and Vzz's axis say little.", "The remaining notes are on the crystal's structure and ground state.", "r²SCAN can give a metal moments that are too large, or that the real one lacks, and can choose the wrong order."], "values": {"sites": {"Sn": {"isomer_shift_mm_per_s": 1.5, "quadrupole_splitting_mm_per_s": -0.4, "Vzz_1e21_V_per_m2": 4.31, "asymmetry": 0.82, "Vzz_axis": "along b (towards a neighbouring Ti)", "contact_hyperfine_field_T": null}}}, "structure": {"cell": {"a": 4.688, "b": 6.147, "c": 13.325}, "sites": [["Ti", "4g", 0, 0.2558, 0], ["Ti", "4i", 0, 0, 0.172], ["Ti", "8l", 0, 0.2388, 0.3755], ["Mn", "2b", 0, 0.5, 0.5], ["Sn", "4j", 0.5, 0, 0.311]], "relaxed_in": "r²SCAN", "starting_structure": "a calculated one from the Alexandria database"}, "ground_state": {"method": "r²SCAN", "program": "dft", "energy_above_hull_meV_per_atom": 48, "magnetic_order": "antiferromagnetic"}, "notes_on_the_results": {"notes": ["At Sn the calculation gives a contact hyperfine field of size 2.1 T.", "By Löwdin's projections, Sn's valence shell holds 1.38 s and 3.49 p electrons, of which the p orbital along the axis of Vzz holds 1.13 electrons, and the two across it 1.18 each on average. These counts move charge from anions to cations, so they compare only between sites with like neighbours, and to about 0.03 electron. In our tests an imbalance of under 0.2 electron followed the gradient poorly. In a few test crystals an s electron was worth about +3.6 mm/s of shift, and a p electron −0.4."]}, "run_times": {"this_property": ["r²SCAN single point with electric field gradients, 2 runs (22 atoms, spin-polarised): 2.1 min (240 k-points) and 3.4 min (504 k-points) on 16 vCPUs (AMD EPYC).", "r²SCAN single point (22 atoms, 240 k-points, spin-polarised): 2.8 min on 16 vCPUs (AMD EPYC).", "Together these used 2.2 vCPU-hours."]}}